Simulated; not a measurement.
{"formula": "Gd3Bi0.5Sb0.5O3", "space_group": "C2/m", "property": "random alloy", "of": {"alloy": "Gd3Bi1-xSbxO3", "x": 0.5}, "method": {"name": "r²SCAN on a special quasirandom cell of 112 atoms, at 0 K and without the entropy of mixing; the gap is HSE06's without spin–orbit coupling, from that cell's highest filled level to its lowest empty one", "program": "The DFT code, and icet 4.0 for the arrangement", "known_error": "We have no test on such alloys, and in our tests on seven alloys with a gap and no moments, whose interaction parameters were between 0 and 0.25 eV, those lay 0.03 eV from measured or fitted values on average, usually above."}, "notes": ["In our tests two codes' mixing energies differed by up to 1.3 meV per atom, which here would be 0.04 eV in the interaction parameter.", "r²SCAN can choose the wrong magnetic order for an end member, or give one to a crystal that really has none.", "Spin–orbit coupling is left out, which may narrow the gap."], "structure": {"cell": {"a": 13.295, "b": 3.931, "c": 11.875, "beta": 118.61}, "sites": [["Gd", "4i", 0.1205, 0, 0.4414], ["Gd", "4i", 0.1289, 0, 0.901], ["Gd", "4i", 0.3457, 0, 0.7942], [{"Bi": 0.5, "Sb": 0.5}, "4i", 0.3797, 0, 0.3191], ["O", "4i", 0.0628, 0, 0.1963], ["O", "4i", 0.3104, 0, 0.5908], ["O", "4i", 0.3383, 0, 0.9869]], "relaxed_in": "r²SCAN", "starting_structure": "one between the relaxed Gd3BiO3 and Gd3SbO3, both begun in the structure of Gd3BiO3, which is a calculated one from the Materials Project"}, "values": {"band_gap_eV": null, "mixing_energy_meV_per_atom": 0.3, "interaction_parameter_eV_per_shared_site": 0.009, "formation_energy_eV_per_atom": -2.996, "net_spin_moment_μB_per_atom": 0.0, "mean_sizes_of_spin_moments_in_atomic_spheres_μB": {"Gd": 6.84}, "density_g_per_cm3": 8.35, "volume_Å3_per_atom": 19.46, "volume_above_vegards_law_percent": 0.0}, "ground_state": {"method": "r²SCAN", "program": "dft", "energy_above_hull_meV_per_atom": 11}, "notes_on_the_results": {"notes": ["Its gap in HSE06 has no value. The magnetic cell is over our size limit for HSE06, of about 1370 valence electrons.", "Among measured and predicted phases the hull is of Gd2O3 (Ia-3), GdBi (Fm-3m) and GdSb (Fm-3m), and lies 11 meV per atom below the end members in this structure, from which the mixing energy is taken.", "The cell's spins were started in the antiferromagnetic order that was found for Gd3BiO3. No other start was tried, so a lower state may exist, and a real alloy's spins may be disordered. The mixing energy is taken from each end member's own lowest state, which for Gd3SbO3 is antiferromagnetic.", "The structure is the supercell's average, in Gd3BiO3's symmetry, and the atoms lie up to 0.03 Å from its sites. A learned potential took the relaxation's first steps, and DFT finished it.", "The formation energy is relative to ferromagnetic hcp Gd, rhombohedral Bi, rhombohedral Sb and O₂ molecules."]}, "run_times": {"this_property": ["r²SCAN single point, 2 runs (14 atoms, spin-polarised): 21 s (36 k-points) and 62 s (160 k-points) on 4 vCPUs (Intel Xeon).", "r²SCAN single point, 44 runs (spin-polarised): from 8 s (14 atoms, 100 k-points, light settings) to 34 s (28 atoms, 80 k-points) on 16 vCPUs, summing to 12 min.", "r²SCAN relaxation (14 atoms, 160 k-points, spin-polarised, 7 steps): 8.9 min on 4 vCPUs (AMD EPYC 7R43).", "r²SCAN single point with band energies, 4 runs (28 atoms, spin-polarised): from 26 s (24 k-points, bands at 14 k-points) to 2.3 min (80 k-points, bands at 145 k-points) on 16 vCPUs (AMD EPYC), summing to 4.5 min.", "r²SCAN+SOC single point with band energies (28 atoms, 24 k-points, bands at 14 k-points): 18 min on 16 vCPUs (AMD EPYC).", "The learned potential PET-OMat, first guess at the structure, which DFT may not use (14 atoms): 9 s on 4 vCPUs (AMD EPYC).", "r²SCAN single point (14 atoms, 36 k-points, spin-polarised): 25 s on 4 vCPUs (Intel Xeon).", "r²SCAN single point, 46 runs (spin-polarised): from 7 s (14 atoms, 80 k-points, light settings) to 6.8 min (112 atoms, 3×3×3 k-mesh) on 16 vCPUs, summing to 24 min.", "r²SCAN relaxation, 2 runs (spin-polarised): 25 s (14 atoms, 80 k-points, 5 steps) and 12 min (112 atoms, 8 k-points, 6 steps) on 16 vCPUs (Intel Xeon).", "r²SCAN single point with band energies, 5 runs (spin-polarised): from 55 s (28 atoms, 80 k-points, bands at 15 k-points) to 41 min (112 atoms, 3×3×3 k-mesh, bands at 37 k-points) on 16 vCPUs, summing to 71 min.", "The learned potential PET-OMat, relaxations of the shaken end members, with the choice of their supercell (112 atoms): 47 s on 4 vCPUs (AMD EPYC).", "icet and the learned potential PET-OMat, search for a special quasirandom structure, and its relaxation to start DFT from (112 atoms): 54 s on 4 vCPUs (AMD EPYC).", "Together these used 39 vCPU-hours.", "Of these, the runs added for a random alloy's supercell (methods run: r²SCAN, a learned potential) used 34 vCPU-hours.", "A calculation may also rest on runs that weren't added for it.", "Its runs, timed or not, include those on its pure end members."]}}